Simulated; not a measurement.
{"formula": "TlCuTiTe3", "space_group": "P2_1/m", "property": "refractive index and optical absorption", "method": {"name": "r²SCAN+rVV10 by independent particles, moved to HSE06's gap, without excitons, local fields, phonons or spin–orbit coupling", "program": "dft", "known_error": "In our tests on 54 crystals with direct gaps over 1.2 eV, it missed the refractive index measured below the gap by 3% on average, while Abbe numbers were about a quarter too high, and absorption near the edge was often only half the measured."}, "notes": ["The onsets share the error of HSE06's gap. In our tests on nine compounds of Cu with an early transition metal, HSE06 was usually too wide, by 0.3 eV on average, and in two such oxides of Ag it was within 0.25.", "Coordinates of k are in the reciprocal axes of the conventional cell.", "The remaining notes are on the crystal's structure and ground state.", "The ground state's two gaps alone don't show whether spin–orbit coupling has inverted the bands.", "r²SCAN+rVV10 puts Cu's and Ag's filled d levels too high, so such a compound's gap is typically 0.6 to 1.1 eV too narrow, and can close."], "caution": "Some of these results are doubtful; see the notes after them.", "structure": {"cell": {"a": 8.504, "b": 3.973, "c": 10.364, "beta": 112.23}, "sites": [["Tl", "2e", 0.2195, 0.25, 0.2115], ["Cu", "2e", 0.4222, 0.25, 0.8994], ["Ti", "2e", 0.79, 0.25, 0.3255], ["Te", "2e", 0.4247, 0.25, 0.6509], ["Te", "2e", 0.7509, 0.25, 0.0563], ["Te", "2e", 0.9548, 0.25, 0.6222]], "relaxed_in": "r²SCAN+rVV10", "starting_structure": "a calculated one from the Materials Project"}, "values": {"refractive_index_at_long_wavelengths": 4.47, "electronic_permittivity": 20.0, "refractive_index_at_589_nm": 4.27, "refractive_index_at_589_nm_by_polarisation": {"along b": 3.96, "at 56° from a": 4.55, "at 33° from c": 4.33}, "birefringence_at_long_wavelengths": 1.473, "birefringence_at_589_nm": 0.593, "abbe_number": null, "onset_of_direct_absorption_at_1_per_μm_eV": 0.55, "onset_above_band_gap_eV": 0.1, "onset_of_direct_absorption_at_10_per_μm_eV": 0.7, "direct_absorption_at_589_nm_per_μm": 39, "efficiency_of_an_ideal_solar_cell_0.5_μm_thick_by_direct_absorption_percent": 12.1}, "ground_state": {"method": "r²SCAN+rVV10", "program": "dft", "energy_above_hull_meV_per_atom": 0, "magnetic_order": "none"}, "notes_on_the_results": {"notes": ["Every transition is moved up by 0.37 eV, which makes the least direct gap 0.55 eV, as in HSE06. The band gap in HSE06 is 0.46 eV, and without phonons nothing is absorbed between the two.", "The transition across r²SCAN+rVV10's least direct gap, at a point near k = (0.24, 0, −0.33), is weak: its Kane energy 2|p|²/m is 0.20 eV, as a mean over polarisations. The first transition at that point whose mean Kane energy is 1 eV or more lies 1.96 eV higher.", "Some polarisation reaches 1 per μm at 0.55 eV, and at 0.74 eV all of them do, a spread of 0.19 eV. The first polarisation lies along b and the last at 39° from c, 90° apart.", "Up to 8 eV, the mean ε₂, smoothed, has peaks of 14 at 0.7 eV and 16 at 2.4 eV.", "Light of 589 nm lies above the direct gap, so the index there is the real part of a complex one, which we haven't tested and which can change fast with the wavelength. The mean index doesn't rise from 656 nm to 486, where it is 4.23 and 3.32, so it has no Abbe number.", "Sunlight (AM1.5G) offers 66.8 mA/cm² above the band gap of 0.46 eV, of which a film 500 nm thick on a mirror, with no reflection at its front, absorbs 64.5 by direct transitions. With only the radiative loss of a perfect absorber with that gap, a film's efficiency would be 12.1%. That is as uncertain as the absorption near the edge.", "The shift exceeds the gap that it corrects, so the strength of the absorption near the edge is uncertain. If p, d or f levels of Tl and Te form a band edge, spin–orbit coupling mixes them, which can brighten a weak or forbidden transition, though not one that parity forbids, and can shrink the spread between polarisations.", "Spin–orbit coupling, which is left out, narrows the least direct gap by 0.15 eV, and may move the onsets by as much. A solar cell's efficiency could be far from this one.", "Spin–orbit coupling may invert these bands, which would make this spectrum's edge false."]}, "run_times": {"this_property": ["HSE06 single point with band energies, 4 runs (12 atoms, 48 k-points): from 58 s (bands at 9 k-points) to 98 s (bands at 10 k-points) on 16 vCPUs (AMD EPYC), summing to 5.0 min.", "HSE06 single point (12 atoms, 48 k-points): 3.8 min on 16 vCPUs (AMD EPYC).", "r²SCAN+rVV10 single point with independent-particle optics, 2 runs (12 atoms, 120 k-points): 19 s (1 k-point for the optics, 26 empty bands) and 19 min (69 empty bands) on 16 vCPUs (AMD EPYC).", "Together these used 7.5 vCPU-hours."]}}